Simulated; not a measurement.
{"step": "Pt(CH3)2(CO)2* → Pt(CH3)(CO)2* + CH3*", "covered_by": "N(CH3)2*, 6 in the cell, or 3.8 a nm²", "face": "PtSi(011)", "about": "Part of a network of reactions for the thermal atomic layer deposition of PtSi on itself. The slab was cut from the crystal at rev-vdW-DF2's lattice (a = 5.657, b = 3.626, c = 5.967 Å), and is 8.2 Å thick, with its lowest 50% of atoms held and Si outermost. In rev-vdW-DF2 it had the lowest surface energy of 37 endings of 9 low-index faces that aren't polar, each in its smallest cell, at chemical potentials midway between those of the film's equilibria with its two neighbouring solids. In rev-vdW-DF2's tests of this slab with Cl, CO and an adatom, a finer k-mesh than the energies' moved an energy of adsorption by up to 0.02 eV (1.4%), and more held layers by 0.11 eV (9.7%), where the percentages are of those energies' mean size.", "method": "Plane-wave PAW DFT in our DFT code. rev-vdW-DF2 made the structures and vibrations, from starts that learned potentials proposed, and r²SCAN+rVV10, optB88-vdW and RPBE are single points on those structures. optB88-vdW is close kin to rev-vdW-DF2, so their agreement shows little. RPBE has no dispersion, so it binds large fragments too weakly, to the slab and to each other. A star marks what is adsorbed. Energies are electronic, with no zero-point energy unless they say so. PET-MAD ran with D3 dispersion. The slab is Pt48Si48, with its lowest 48 atoms held, in a cell of 1.58 nm² by 25 Å, with a dipole correction. Its k-mesh is 2×2 shifted for structures and 2×2 shifted for energies, which are extrapolated from a Gaussian smearing of 0.2 eV. Each energy had a search for lower electronic states. rev-vdW-DF2's also tested for a magnet, and the other methods have spin only where it found one. In a bond or a structure the slab's atoms are marked (s) and the layer's (l), and z is from the slab's highest atom under the layer alone. Atoms count as bonded within 1.22 times the sum of their covalent radii plus 0.1 Å, and hollows of different stacking aren't told apart. Wavenumbers are with the slab held still, so by the reduced mass the stretch of a bond to one of its atoms is too low, by up to about half where that atom is much the lighter. The layer is held still too, so the stretch of a heavy atom's bond to one of its light atoms can be several times too low. The layer's copies are spectators, and whatever the equation names is added to them. Every structure has that same count, which stay whole on the slab but are arranged anew, and its energy is taken against the layer alone, as its own search arranged it, which needn't be the lowest way. What is added can squeeze the spectators into the rest of a small cell, which can cost more than on a wide face at this coverage. Only a metal atom that is added, bare or in a complex, may bond to spectators, and not if one of its ligands is their like. Any other bond to one counts as another species, and so as another step. Whether such a layer would form, or last at a process's temperature, isn't tested here. Each reactant and product is at its lowest found, in a cell of its own with the whole layer. But Pt(CH3)2(CO)2* was sought by landing the free molecule, so a lower form may lie behind a barrier. A path may pass through such a form, and the values still count from the given one.", "the_layer_alone_in_rev-vdW-DF2": {"copies_by_their_bonds": {"N to 1 Si": 6}}, "search": "The learned potential PET-MAD began 18 scans and 40 guesses with the bonds half made, tried tops in 112 further arrangements of the spectators, and refined the lowest. DFT tried 1 of its lowest paths, and a lower one may exist. Moves between sites, of the spectators too, are taken to be faster than the step.", "known_errors": ["Against 15 barriers of small molecules on Ru, Rh, Ir and NiAl, derived from measurements (three are those of functionals that match molecular beams, one of them RPBE), the mean absolute error was 0.41 eV (46% of the mean size) in rev-vdW-DF2, 0.50 (55%) in r²SCAN+rVV10, 0.35 (39%) in optB88-vdW and 0.16 (18%) in RPBE. On average rev-vdW-DF2 put the 7 from the gas 0.56 eV (77%) too low, the 5 splittings on the surface 0.29 eV (31%) too low and the 3 recombinations 0.28 eV (22%) too high. In rev-vdW-DF2, 29 differences between them of over 0.2 eV (0.87 on average) were 58% off, and 86% had the right sign. So rev-vdW-DF2 missed our pass mark (0.2 eV and 25%, with differences under 50% off and 85% right in sign). RPBE met it. Trends between faces are barely tested. No measured case had a halogen, a precursor or a large ligand, or was on Mo or a silicide.", "In all 26 whole reactions that were checked against tabulated enthalpies (of metal halides, carbonyls and RuO₄), all four methods put the way from the gaseous precursor to the film too far uphill, by a mean 1.6 to 1.9 eV a molecule (47% to 57% of the mean size). Their spread doesn't show this error, and how it's shared among the steps is unknown.", "That check is of clean faces. Among spectators only two values were checked, water's binding among O on Ru and CO's barrier to burning among O on Rh (with 0.44 of a layer, against the measured 0.5), and the mean absolute error was 0.18 eV (20% of the mean size) in rev-vdW-DF2, 0.33 (37%) in r²SCAN+rVV10, 0.18 (21%) in optB88-vdW and 0.27 (30%) in RPBE. These are too few for a pass.", "A lower arrangement may exist. A fragment that is no step's reactant has seldom had such a start.", "Of 161 random states and tops on covered faces, a search twice as long from another seed found one lower by over 0.1 eV for 29 (18%), by 1.12 eV at most, and only a higher one for 25. It found one for 1 of the 2 that had none.", "In 14 random cases with no spin in the narrower cells, VASP's r²SCAN+rVV10 gave the saddles' heights over their two ends within 0.008 eV of this program's on average (1.0% of their mean size), and 0.04 eV at worst."], "outcome": "The top is a saddle that was converged on DFT's forces, with a negative curvature along its mode. DFT relaxations from its two sides gave the structures before and after it. Those could stop at 0.05 eV/Å, so either may be a shelf and no true minimum.", "top_above_the_reactants_eV": {"covered": {"rev-vdW-DF2": 0.48, "r²SCAN+rVV10": 0.48, "optB88-vdW": 0.51, "RPBE": 0.5, "range": "0.03 eV, 6% of their mean size (0.03 eV without RPBE)"}, "clean": {"rev-vdW-DF2": 0.29, "r²SCAN+rVV10": 0.26, "optB88-vdW": 0.35, "RPBE": 0.44}}, "top_above_the_free_molecule_eV": {"covered": {"rev-vdW-DF2": -0.25, "r²SCAN+rVV10": -0.71, "optB88-vdW": -0.36, "RPBE": 1.97, "range": "2.68 eV, 326% of their mean size (0.46 eV without RPBE)", "signs": "differ, but only by RPBE's"}, "clean": {"rev-vdW-DF2": -1.05, "r²SCAN+rVV10": -1.38, "optB88-vdW": -1.09, "RPBE": 0.24}}, "rise_of_the_top_from_the_clean_face_eV": {"rev-vdW-DF2": 0.8, "r²SCAN+rVV10": 0.67, "optB88-vdW": 0.72, "RPBE": 1.72, "range": "1.05 eV, 107% of their mean size (0.13 eV without RPBE)", "signs": "agree"}, "entrance": "PET-MAD pressed the molecule through the layer onto the slab and lifted it off in several ways, and DFT relaxed only the highest point of the lowest one or two, with the height of its centre held and springs that keep its bonds from stretching far, which can raise it. A point whose layer then moved by over 0.8 Å is passed over, so the easiest way in may be lower. It lay 4.5 Å from the slab, and at 0.02 eV against the free molecule in rev-vdW-DF2. So no clear barrier over the gas was seen, but the potential may hide one further in. The layer moved by up to 0.6 Å in that relaxation, so a point further in may lie higher.", "rates": {"about": "By transition-state theory, at kT/h over the highest in free energy of the top and the two sides, with no tunnelling, diffusion or count of equivalent paths. Where two fragments meet, a constant is per site, and is to be multiplied by both coverages. The adsorbate's atoms vibrate harmonically on a rigid slab, with imaginary modes and those under 50 cm⁻¹ raised to that, which understates the entropy of what is loosely bound. They leave out the layer's own vibrations and the entropy of its arrangements. The products apart have no energy here, so no rise to them is counted.", "°C": [200, 300, 400], "forward": {"rev-vdW-DF2_zero_point_change_to_the_top_eV": -0.06, "rev-vdW-DF2_prefactor_over_the_top_at_300_°C_per_s": "7.6e+12", "log10_rate_constant_per_s": {"rev-vdW-DF2": [8.3, 9.1, 9.7], "r²SCAN+rVV10": [8.3, 9.1, 9.7], "optB88-vdW": [8.0, 8.9, 9.5], "RPBE": [8.1, 9.0, 9.6], "range": [0.3, 0.2, 0.2], "range_without_RPBE": [0.3, 0.2, 0.2]}}, "from_the_gas": {"about": "Of an ideal gas that is trapped at every collision, and then either leaves or takes this step, on 15 sites a nm². It assumes a free way to where the path begins, which may be a ready hole in the layer, so the real chance may be orders of magnitude lower.", "collisions_per_site_and_s_at_10_Pa": [4800.0, 4400.0, 4000.0], "log10_chance_per_collision_if_the_way_in_is_free": {"rev-vdW-DF2": [-4.0, -4.4, -4.6], "r²SCAN+rVV10": [-0.1, -0.5, -1.1], "optB88-vdW": [-2.8, -3.4, -3.7], "RPBE": [-27.6, -23.9, -21.2], "range": [27.5, 23.4, 20.1], "range_without_RPBE": [3.9, 3.9, 3.5]}}}, "in_rev-vdW-DF2": {"apart": {"Pt(CH3)2(CO)2*": "Pt to 1 Pt and 1 Si; C to 1 Si"}, "along_the_path": {"before": {"eV_against_the_top_on_the_structures_mesh": -0.45, "parting_Pt1–C6_Å": 2.16, "bonded": "Pt to 1 Si; C to 1 Si"}, "top": {"eV_against_the_top_on_the_structures_mesh": 0.0, "parting_Pt1–C6_Å": 2.37, "bonded": "Pt to 1 Pt and 1 Si; C to 1 Si (×2)"}, "after": {"eV_against_the_top_on_the_structures_mesh": -0.2, "parting_Pt1–C6_Å": 2.91, "bonded": "Pt to 1 Pt and 2 Si; C to 1 Si (×2)"}}, "at_the_top": {"bonds_to_the_slab_Å": {"Pt1–Si(s)": [2.35], "Pt1–Pt(s)": [3.03], "C6–Si(s)": [2.23], "C10–Si(s)": [1.94]}, "own_bonds_Å": {"Pt1–C2": 2.13, "Pt1–C6": 2.37, "Pt1–C10": 2.07, "C10–O11": 1.2, "Pt1–C12": 2.0, "C12–O13": 1.16}, "bader_charge_e": -1.27, "bader_charges_e": {"Pt1": 0.03, "C2": -0.1, "C6": -0.41, "C10": 0.34, "O11": -1.11, "C12": 0.98, "O13": -1.12}, "work_function_eV": {"the_layer_alone": 3.67, "with_it": 4.07}, "wavenumbers_cm-1": "149i 47 68 77 83 110 117 137 156 189 210 249 272 303 316 353 365 375 464 498 590 631 755 801 819 1133 1173 1379 1385 1415 1424 1679 1954 2924 2959 2988 3045 3053 3099", "to_the_nearest_spectators_Å": ["H5–H(l) 2.05", "H5–H(l) 2.30", "H8–H(l) 2.33"], "structure_Å": "Pt1 0.00 0.00 1.97; C2 1.50 0.28 3.45; H3 1.09 0.92 4.24; H4 1.78 -0.70 3.86; H5 2.36 0.77 2.99; C6 0.06 2.36 1.83; H7 -0.42 2.24 2.82; H8 -0.63 2.96 1.21; H9 1.02 2.87 1.99; C10 0.47 -2.00 1.70; O11 1.00 -2.75 2.47; C12 -1.19 -0.55 3.48; O13 -1.47 -1.05 4.49; Pt(s) -1.07 -0.05 -0.86; Si(s) 0.86 1.17 0.13; Si(s) -0.23 -2.20 -0.10; H(l) 3.93 2.08 3.16; H(l) 4.33 -0.42 3.01; H(l) -2.78 2.67 2.04"}}, "notes": ["In RPBE the reactant lies above the free molecule at this structure, so barriers and rates from that state mean little there."], "doubts": ["Some of these results are doubtful; see the notes after them."], "notes_on_the_results": {"doubts": ["On PET-MAD 23 of 112 starts of Pt(CH3)2(CO)2* on the clean face broke up, so it may split as it lands. Its state is only the lowest that stayed whole."]}, "run_times": ["a search for a fragment's layers with the learned potential PET-MAD (204 atoms): 10,237 s on 16 vCPUs (AMD EPYC).", "anneals by molecular dynamics, and relaxations with a learned potential, and not DFT (150 atoms): 107 s on one shared H100.", "relaxations with a learned potential, and not DFT (150 atoms): 2 s on one shared H100.", "rev-vdW-DF2 relaxation of a slab in our DFT code, 4 runs (150 atoms): 152 to 258 s each on 16 vCPUs (AMD EPYC).", "rev-vdW-DF2 single point on a slab in our DFT code, with a search for lower electronic states, 3 runs (150 to 163 atoms): 56 to 437 s each on 16 vCPUs (AMD EPYC, Intel Xeon).", "a search for a fragment's poses with the learned potential PET-MAD (109 atoms): 2,418 s on 16 vCPUs (Intel Xeon).", "a search for a step's saddles with the learned potential PET-MAD, 2 runs (109 to 163 atoms): 1,715 to 3,995 s each on 16 vCPUs (AMD EPYC, Intel Xeon).", "a search for a fragment's poses among spectators with the learned potential PET-MAD (163 atoms): 1,930 s on 16 vCPUs (AMD EPYC).", "rev-vdW-DF2 search for a saddle and its ends in our DFT code, with the learned potential PET-MAD choosing the steps (163 atoms): 815 s on 16 vCPUs (AMD EPYC).", "r²SCAN+rVV10 single point on a slab in our DFT code, with a search for lower electronic states, 2 runs (150 to 163 atoms): 190 to 199 s each on 16 vCPUs (AMD EPYC).", "optB88-vdW single point on a slab in our DFT code, with a search for lower electronic states, 2 runs (150 to 163 atoms): 62 to 150 s each on 16 vCPUs (AMD EPYC, Intel Xeon).", "RPBE single point on a slab in our DFT code, with a search for lower electronic states, 2 runs (150 to 163 atoms): 36 to 51 s each on 16 vCPUs (AMD EPYC).", "rev-vdW-DF2 force constants of an adsorbate by finite differences in our DFT code, 3 runs (163 atoms): 584 to 1,100 s each on 16 vCPUs (AMD EPYC, Intel Xeon)."]}